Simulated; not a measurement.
{"series": "A molecule breaks one of a surface atom's bonds (the proton's relay: none; the surface: amorphous Si₃N₄ with 4.3 F and 4.3 NH per nm²; the site: 1; the bond: to *N (a back bond); the atom's end groups: F; the atom's bonds to the solid: 3)", "what_changes": "the etchant", "about": "These values are gathered from the members' own records, and the series may have further members that aren't given here. A pair of members is compared in the methods that have both. The methods disagree on it if two put it in opposite orders, each by more than any stated margin, and it's otherwise too close to tell if one is within that margin. Signs are counted likewise. A percentage is null where the mean size is within the margin. Agreement between methods doesn't show that they're right.", "quantities": [{"quantity": "the barrier from the lowest earlier minimum on the surface to the saddle, in eV"}, {"quantity": "the largest rise on the whole way from the reactants to the products, any desorption included, in eV"}, {"quantity": "the saddle's energy from the gas, in eV", "methods_and_checks": ["Plane-wave PAW DFT on slabs in VASP 6.6.1, with no zero-point terms. A learned potential proposed the structures, r²SCAN+rVV10 converged them, and any other method is a single point on those. Where 17 saddles from the same search were set against experiments, mostly for small molecules on silicon and metals, r²SCAN+rVV10's energy from the gas was off by 0.38 eV on average (70% of their mean size), and too low in 16. Against seven measured activation energies of eliminations from silanes, halodisilanes and germanes in the gas, r²SCAN+rVV10 with zero-point terms was off by 0.18 eV on average (8%), and missed our mark on the changes between like reactions (0.28 eV off, or about 100% of their mean size). On those molecules ωB97M-V (7%) and CCSD(T) (5%) met our marks. The highest step of one atom's removal didn't predict the measured activation energies of eight whole etches of Si and SiO₂, and missed our mark. Three of those, all by halogens or their atoms, had a stage for which no path to a stable product was found, and the other five were off by 0.8 eV on average (about 80%). These checks, and any counts of repeated searches, are from calculations in our DFT code, another code. The quickest 26 of 28 steps that were searched afresh in both codes had the same sort of outcome, though in one a search found only a part of the path. Their r²SCAN+rVV10 barriers and other energies differed by a mean 0.018 eV (under 2%), and by at most 0.05 eV but for two reaction energies (0.13 and 0.28 eV), whose searches probably found different products. The other 2 weren't compared. RPBE has no dispersion term, so can put a state that dispersion binds, as it does a large adsorbed molecule, far too high. The methods' agreement is therefore also counted without it."], "agreement": {"margin": 0.03, "all methods but RPBE": {"on_each_pair's_order": {"agree": 20, "disagree": 1}}, "all methods": {"on_each_pair's_order": {"agree": 20, "disagree": 1}}, "HSE06-D3(BJ) against r²SCAN+rVV10": {"on_each_pair's_order": {"agree": 20, "disagree": 1}, "mean_difference": 0.323, "mean_absolute_difference_as_percent_of_the_mean_size": 24.6}, "rev-vdW-DF2 against r²SCAN+rVV10": {"on_each_pair's_order": {"agree": 21, "disagree": 0}, "mean_difference": -0.00714, "mean_absolute_difference_as_percent_of_the_mean_size": 4.0}, "RPBE against r²SCAN+rVV10": {"on_each_pair's_order": {"agree": 20, "disagree": 0, "too_close_to_tell": 1}, "mean_difference": 0.696, "mean_absolute_difference_as_percent_of_the_mean_size": 53.1}}}, {"quantity": "the adsorption energy, in eV"}, {"quantity": "the reaction energy, in eV", "methods_and_checks": ["Plane-wave PAW DFT on slabs in VASP 6.6.1, with no zero-point terms. A learned potential proposed the structures, r²SCAN+rVV10 converged them, and any other method is a single point on those. Where 17 saddles from the same search were set against experiments, mostly for small molecules on silicon and metals, r²SCAN+rVV10's energy from the gas was off by 0.38 eV on average (70% of their mean size), and too low in 16. Against seven measured activation energies of eliminations from silanes, halodisilanes and germanes in the gas, r²SCAN+rVV10 with zero-point terms was off by 0.18 eV on average (8%), and missed our mark on the changes between like reactions (0.28 eV off, or about 100% of their mean size). On those molecules ωB97M-V (7%) and CCSD(T) (5%) met our marks. The highest step of one atom's removal didn't predict the measured activation energies of eight whole etches of Si and SiO₂, and missed our mark. Three of those, all by halogens or their atoms, had a stage for which no path to a stable product was found, and the other five were off by 0.8 eV on average (about 80%). These checks, and any counts of repeated searches, are from calculations in our DFT code, another code. The quickest 26 of 28 steps that were searched afresh in both codes had the same sort of outcome, though in one a search found only a part of the path. Their r²SCAN+rVV10 barriers and other energies differed by a mean 0.018 eV (under 2%), and by at most 0.05 eV but for two reaction energies (0.13 and 0.28 eV), whose searches probably found different products. The other 2 weren't compared. RPBE has no dispersion term, so can put a state that dispersion binds, as it does a large adsorbed molecule, far too high. The methods' agreement is therefore also counted without it."], "agreement": {"margin": 0.03, "all methods but RPBE": {"on_each_pair's_order": {"agree": 53, "disagree": 1, "too_close_to_tell": 1}}, "all methods": {"on_each_pair's_order": {"agree": 48, "disagree": 6, "too_close_to_tell": 1}}, "HSE06-D3(BJ) against r²SCAN+rVV10": {"on_each_pair's_order": {"agree": 53, "disagree": 1, "too_close_to_tell": 1}, "mean_difference": 0.185, "mean_absolute_difference_as_percent_of_the_mean_size": 10.2}, "rev-vdW-DF2 against r²SCAN+rVV10": {"on_each_pair's_order": {"agree": 54, "disagree": 1}, "mean_difference": 0.252, "mean_absolute_difference_as_percent_of_the_mean_size": 13.9}, "RPBE against r²SCAN+rVV10": {"on_each_pair's_order": {"agree": 48, "disagree": 6, "too_close_to_tell": 1}, "mean_difference": 0.964, "mean_absolute_difference_as_percent_of_the_mean_size": 53.1}}}]}